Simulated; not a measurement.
{"material": "amorphous SiO₂/largely crystalline HfO₂ with an oxide layer of 50% Be and 50% Ge", "family": "dipole layers between amorphous silica and largely crystalline hafnia", "design": {"dopant": "Be", "codopant": "Ge", "share": 50}, "added_cations_1e14_per_cm2": {"Be": 3.63, "Ge": 3.63}, "method": "Learned potentials made this structure. NEP89 quenched the two films, and PET-MAD relaxed them, and then, with every mass set to 25 u, melted the middle of the stack at 5000 K, held it at 3200 K for 4.5 ps, cooled it to 1400 K in 9 ps and then to 100 K, and relaxed it. r²SCAN at 500 eV (PAW, Γ point, dipole correction) then relaxed it for up to 12 steps, towards 0.12 eV/Å. Atoms tagged 0 stayed where the potentials put them, and those tagged 2 moved as one body. The undoped stacks' and crystalline oxides' values were calculated beforehand in the DFT code, with the same PAW files. A threshold shift is the vacuum step of a blank, which is the same stack with a layer of HfO₂, less this stack's.", "check_against_measurements": "This method missed its check: for six elements, differences between mean shifts were 0.32 V off, where 0.25 was allowed and predicting no change gives 0.44. That supports a large change's direction, and not its size. The other quantities are unchecked. No measured shift was compared for Be. No measured shift was compared for Ge.", "limits": "There is no silicon channel, gate metal or fixed charge, and the layer was put at the interface by hand. The potentials have no explicit long-range electrostatics. PET-MAD's energies favour large dipoles more than r²SCAN's do, so it probably exaggerates differences between layers. The slab's free faces can set its gap. The melt's height is fixed by an assumed volume for each oxide, which the added thickness mostly repeats.", "note": "This is one small glass. Its step scatters from glass to glass by 0.6 to 1.2 V, depending on the layer, so only the mean of many is a prediction. A state's shares are as the DFT code divides it among the atoms, and another division would give other shares.", "zero_of_the_shifts": "The blank only adds HfO₂ to HfO₂, which should shift nothing, yet its vacuum step lies 0.26 ± 0.05 V from that of the stack with no layer, for an unknown cause. So the zero of these shifts is unsure by about that much, and those from the blank were mostly more negative than the measured ones.", "threshold_shift_of_all_cells_V": {"mean": 0.158, "standard_error": 0.072, "cells": 126, "mean_from_the_stack_with_no_layer": 0.423}, "r2SCAN": {"vacuum_step_hafnia_less_silica_eV": -1.929, "slab_gap_eV": 4.054, "highest_filled_state_shares": {"O": 0.94, "Si": 0.03, "Hf": 0.0, "Ge": 0.0, "Be": 0.03}, "lowest_empty_state_shares": {"O": 0.4, "Si": 0.0, "Hf": 0.59, "Ge": 0.01, "Be": 0.0}, "threshold_shift_V": 0.303, "largest_force_left_eV_per_angstrom": 0.084, "dopants": {"Be": {"effective_coordination_number": 3.24, "oxygen_bond_angstrom": 1.61, "share_of_its_oxygens_on_Si": 0.38, "share_of_its_oxygens_on_Hf": 0.69}, "Ge": {"effective_coordination_number": 3.97, "oxygen_bond_angstrom": 1.753, "share_of_its_oxygens_on_Si": 0.27, "share_of_its_oxygens_on_Hf": 0.6}}, "Si_O_Si_bridges": 43, "oxygens_on_one_Si": 10, "O_O_bonds": 0}, "structure_from_the_learned_potentials": {"cell_angstrom": [10.5, 10.5, 28.0], "elements": "O Si O O O O O O O O O O O Si Si Si O O Si Si O O O O Si Si O Si Si O Si O Si O O O O Si O Si Si O O O Si O O O O O Si O O O O O O O Si O Si O Si O O Si Si Si Si O O O O Hf O O O Hf O O O Hf O O Hf O O Hf Hf O O Hf O O O O Hf O O O O Hf Hf O Hf O Hf Hf O Hf O O O Hf O O Hf O O Hf O O O Hf Hf O Hf O O O O Hf Hf O O Hf O O O O O Hf O O O O Ge Be O Be O O Ge O O Be O O Ge O Be O O Ge", "tags": "10011000111011110011001000001110011011000111110101101001111000011100110012112122211122112221111112212122222121121222112122112111221221122111222111111111111111111111", "positions_angstrom": [[3.944, 0.995, 12.354], [8.002, 7.991, 5.891], [7.133, 3.147, 7.262], [6.163, 10.159, 12.885], [1.243, 7.064, 10.366], [8.863, 3.274, 5.355], [6.727, 7.056, 5.505], [1.797, 2.548, 8.341], [10.293, 7.175, 12.472], [4.486, 4.993, 12.89], [3.483, 7.894, 9.726], [3.029, 1.208, 6.427], [8.566, 0.039, 11.427], [4.799, 10.118, 12.026], [9.884, 3.374, 11.564], [3.043, 4.725, 13.647], [7.755, 9.486, 5.23], [6.931, 1.698, 5.006], [4.736, 4.998, 11.245], [3.747, 8.478, 14.029], [6.109, 5.636, 7.638], [7.339, 0.576, 7.366], [0.143, 3.486, 10.121], [2.779, 5.827, 8.243], [5.842, 5.8, 6.05], [6.678, 1.872, 8.133], [9.803, 2.257, 7.81], [6.895, 0.259, 5.807], [4.632, 8.904, 9.264], [2.011, 5.862, 13.14], [0.374, 5.882, 13.274], [10.271, 7.116, 8.023], [10.006, 3.238, 6.492], [10.26, 1.865, 12.105], [5.497, 3.602, 10.937], [5.298, 10.439, 5.809], [5.727, 6.021, 10.459], [6.929, 2.841, 11.04], [10.113, 4.796, 6.938], [2.876, 5.554, 6.643], [8.895, 7.682, 8.681], [7.066, 1.978, 9.678], [8.304, 3.668, 11.234], [5.002, 9.966, 10.436], [0.16, 8.049, 11.118], [0.157, 0.851, 9.778], [8.03, 8.326, 7.476], [3.264, 5.331, 10.655], [1.516, 6.285, 6.058], [4.763, 7.328, 14.454], [10.093, 0.425, 11.262], [4.183, 9.732, 7.975], [6.834, 1.976, 12.4], [0.881, 2.665, 5.843], [4.234, 6.1, 5.92], [9.461, 8.359, 10.039], [3.879, 8.845, 12.472], [4.096, 9.917, 14.816], [2.638, 6.525, 9.722], [3.01, 3.944, 6.45], [10.464, 6.344, 6.599], [6.355, 4.455, 5.235], [4.367, 0.51, 7.013], [7.974, 6.456, 9.23], [0.517, 9.58, 11.629], [6.379, 6.469, 9.032], [2.219, 2.569, 6.762], [7.271, 3.165, 5.65], [0.36, 2.278, 9.051], [5.89, 7.998, 8.849], [9.401, 7.14, 5.593], [5.075, 1.674, 7.915], [5.914, 5.88, 17.118], [9.198, 10.1, 22.567], [7.56, 1.915, 19.232], [2.104, 9.735, 16.908], [5.697, 8.636, 21.173], [9.295, 5.724, 18.741], [2.198, 0.859, 20.987], [2.198, 3.384, 21.175], [7.448, 0.893, 22.942], [6.373, 6.943, 15.581], [9.054, 9.479, 17.963], [9.508, 7.011, 17.168], [7.447, 7.518, 21.463], [3.946, 6.144, 22.934], [9.054, 4.608, 16.953], [0.455, 8.438, 17.621], [2.198, 10.101, 22.568], [3.949, 8.952, 22.994], [9.196, 0.854, 20.984], [5.564, 1.14, 18.938], [7.505, 4.634, 18.994], [8.181, 0.617, 14.094], [3.86, 9.928, 19.143], [7.41, 8.548, 16.32], [6.357, 1.73, 14.338], [3.948, 0.894, 22.938], [2.198, 8.634, 21.176], [8.892, 1.461, 17.019], [5.698, 6.11, 20.982], [3.747, 3.146, 16.825], [3.947, 2.269, 21.467], [9.197, 3.379, 21.178], [5.698, 4.853, 22.563], [7.444, 3.704, 22.993], [3.946, 7.52, 21.465], [8.524, 10.351, 15.829], [7.446, 8.952, 22.99], [5.558, 5.274, 18.901], [0.664, 10.045, 18.921], [0.449, 3.701, 22.993], [7.05, 3.094, 15.467], [5.698, 10.102, 22.567], [9.199, 8.631, 21.175], [0.445, 6.142, 22.943], [9.501, 0.827, 18.951], [4.31, 0.979, 17.224], [9.201, 6.103, 20.982], [2.338, 0.758, 18.711], [2.192, 6.108, 20.984], [3.948, 3.703, 22.993], [3.842, 2.095, 19.437], [2.105, 5.88, 18.869], [0.447, 7.514, 21.468], [0.516, 4.777, 18.928], [7.714, 3.223, 17.354], [4.005, 7.137, 19.271], [0.448, 8.95, 22.994], [7.447, 6.145, 22.934], [1.726, 0.836, 14.334], [2.197, 4.852, 22.566], [7.446, 2.266, 21.468], [4.877, 8.493, 17.113], [2.16, 2.246, 17.244], [0.448, 2.266, 21.467], [5.697, 3.386, 21.172], [1.756, 6.76, 17.044], [7.512, 7.279, 19.213], [0.474, 2.003, 19.359], [5.7, 0.86, 20.986], [9.198, 4.851, 22.567], [0.445, 0.891, 22.938], [6.561, 9.941, 18.633], [2.164, 8.357, 14.444], [4.347, 2.274, 14.842], [3.082, 1.725, 13.671], [1.654, 5.887, 15.744], [0.232, 5.886, 14.936], [7.594, 0.314, 12.522], [10.306, 4.512, 12.63], [10.384, 9.501, 15.621], [7.514, 8.611, 18.121], [0.499, 7.345, 19.325], [3.629, 4.656, 18.275], [9.265, 5.898, 15.872], [6.414, 0.353, 15.91], [2.919, 4.793, 15.327], [1.594, 9.844, 15.225], [7.979, 6.162, 14.982], [4.221, 8.542, 18.57], [5.651, 3.144, 17.876], [2.476, 3.268, 13.164], [4.883, 10.058, 16.375]]}, "structure_after_r2SCAN": {"cell_angstrom": [10.5, 10.5, 28.0], "elements": "O Si O O O O O O O O O O O Si Si Si O O Si Si O O O O Si Si O Si Si O Si O Si O O O O Si O Si Si O O O Si O O O O O Si O O O O O O O Si O Si O Si O O Si Si Si Si O O O O Hf O O O Hf O O O Hf O O Hf O O Hf Hf O O Hf O O O O Hf O O O O Hf Hf O Hf O Hf Hf O Hf O O O Hf O O Hf O O Hf O O O Hf Hf O Hf O O O O Hf Hf O O Hf O O O O O Hf O O O O Ge Be O Be O O Ge O O Be O O Ge O Be O O Ge", "tags": "10011000111011110011001000001110011011000111110101101001111000011100110012112122211122112221111112212122222121121222112122112111221221122111222111111111111111111111", "positions_angstrom": [[3.925, 0.877, 12.254], [8.002, 7.991, 5.891], [7.133, 3.147, 7.262], [6.163, 10.06, 12.828], [1.256, 7.06, 10.362], [8.863, 3.274, 5.355], [6.727, 7.056, 5.505], [1.797, 2.548, 8.341], [10.287, 7.119, 12.444], [4.477, 4.857, 12.827], [3.494, 7.887, 9.697], [3.029, 1.208, 6.427], [8.54, -0.009, 11.317], [4.811, 10.023, 11.954], [9.838, 3.317, 11.542], [3.019, 4.591, 13.546], [7.755, 9.486, 5.23], [6.931, 1.698, 5.006], [4.735, 4.946, 11.187], [3.739, 8.319, 13.888], [6.109, 5.636, 7.638], [7.339, 0.576, 7.366], [0.106, 3.442, 10.114], [2.779, 5.827, 8.243], [5.842, 5.8, 6.05], [6.678, 1.872, 8.133], [9.803, 2.257, 7.81], [6.895, 0.259, 5.807], [4.653, 8.879, 9.228], [2.0, 5.744, 13.051], [0.367, 5.806, 13.208], [10.271, 7.116, 8.023], [10.006, 3.238, 6.492], [10.2, 1.81, 12.082], [5.477, 3.552, 10.831], [5.298, 10.439, 5.809], [5.742, 5.987, 10.452], [6.903, 2.799, 10.998], [10.113, 4.796, 6.938], [2.876, 5.554, 6.643], [8.895, 7.682, 8.681], [7.109, 1.942, 9.656], [8.257, 3.635, 11.254], [5.069, 9.933, 10.379], [0.159, 8.021, 11.112], [0.196, 0.815, 9.763], [8.03, 8.326, 7.476], [3.27, 5.323, 10.627], [1.516, 6.285, 6.058], [4.747, 7.164, 14.3], [10.074, 0.381, 11.22], [4.183, 9.732, 7.975], [6.758, 1.88, 12.308], [0.881, 2.665, 5.843], [4.234, 6.1, 5.92], [9.463, 8.342, 10.042], [3.907, 8.724, 12.346], [4.071, 9.753, 14.69], [2.644, 6.525, 9.708], [3.01, 3.944, 6.45], [10.464, 6.344, 6.599], [6.355, 4.455, 5.235], [4.367, 0.51, 7.013], [7.986, 6.448, 9.228], [0.498, 9.55, 11.642], [6.393, 6.448, 9.028], [2.219, 2.569, 6.762], [7.271, 3.165, 5.65], [0.362, 2.251, 9.039], [5.902, 7.968, 8.824], [9.401, 7.14, 5.593], [5.075, 1.674, 7.915], [5.944, 5.693, 16.954], [9.207, 9.914, 22.392], [7.575, 1.74, 19.078], [2.094, 9.571, 16.738], [5.707, 8.45, 20.998], [9.307, 5.558, 18.585], [2.207, 0.673, 20.812], [2.208, 3.199, 21.0], [7.458, 0.708, 22.767], [6.379, 6.766, 15.41], [9.06, 9.303, 17.796], [9.496, 6.856, 17.016], [7.456, 7.332, 21.288], [3.956, 5.958, 22.759], [9.066, 4.448, 16.8], [0.457, 8.268, 17.456], [2.208, 9.916, 22.393], [3.958, 8.766, 22.819], [9.205, 0.668, 20.809], [5.586, 0.959, 18.768], [7.526, 4.455, 18.853], [8.188, 0.528, 13.969], [3.864, 9.737, 18.969], [7.426, 8.368, 16.121], [6.329, 1.598, 14.236], [3.958, 0.708, 22.763], [2.208, 8.449, 21.001], [8.892, 1.296, 16.863], [5.708, 5.925, 20.806], [3.748, 2.969, 16.704], [3.957, 2.083, 21.292], [9.207, 3.194, 21.003], [5.707, 4.667, 22.388], [7.454, 3.518, 22.818], [3.956, 7.334, 21.29], [8.528, 10.2, 15.663], [7.456, 8.766, 22.815], [5.582, 5.09, 18.735], [0.664, 9.864, 18.761], [0.459, 3.515, 22.818], [7.015, 2.968, 15.348], [5.708, 9.917, 22.392], [9.209, 8.445, 21.0], [0.455, 5.956, 22.768], [9.502, 0.641, 18.783], [4.324, 0.803, 17.065], [9.211, 5.918, 20.807], [2.346, 0.566, 18.541], [2.202, 5.922, 20.809], [3.958, 3.517, 22.818], [3.853, 1.91, 19.258], [2.117, 5.704, 18.71], [0.457, 7.328, 21.293], [0.524, 4.608, 18.766], [7.737, 3.062, 17.201], [4.016, 6.97, 19.111], [0.458, 8.765, 22.82], [7.457, 5.959, 22.759], [1.702, 0.699, 14.201], [2.207, 4.666, 22.391], [7.456, 2.081, 21.293], [4.908, 8.311, 16.954], [2.162, 2.066, 17.087], [0.458, 2.08, 21.292], [5.707, 3.2, 20.998], [1.776, 6.609, 16.906], [7.516, 7.112, 19.036], [0.472, 1.813, 19.187], [5.71, 0.674, 20.811], [9.207, 4.665, 22.392], [0.455, 0.706, 22.764], [6.584, 9.766, 18.448], [2.15, 8.205, 14.273], [4.316, 2.128, 14.726], [3.05, 1.602, 13.555], [1.662, 5.735, 15.624], [0.238, 5.773, 14.86], [7.574, 0.234, 12.427], [10.272, 4.444, 12.601], [10.375, 9.341, 15.449], [7.52, 8.43, 17.918], [0.496, 7.173, 19.162], [3.637, 4.481, 18.147], [9.261, 5.742, 15.737], [6.419, 0.185, 15.767], [2.897, 4.637, 15.22], [1.582, 9.688, 15.058], [7.978, 5.97, 14.83], [4.246, 8.36, 18.401], [5.671, 2.977, 17.734], [2.457, 3.144, 13.036], [4.895, 9.88, 16.226]]}, "run_times": ["melt and quench of 2 cells with the learned potential PET-MAD, 64 runs (164 atoms): 3,076 to 6,267 s each on 4 vCPUs (AMD EPYC).", "r²SCAN relaxation, 128 runs (164 atoms): 103 to 547 s each on 16 vCPUs (AMD EPYC, Intel Xeon).", "HSE06 single point, 4 runs (164 atoms): 415 to 1,285 s each on 16 vCPUs (AMD EPYC, Intel Xeon)."]}